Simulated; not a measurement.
{"formula": "BaNbF6", "space_group": "C2/m", "property": "band gap and magnetic moments under pressure", "method": {"name": "r²SCAN, from cells of slightly less and more volume with the shape and atoms relaxed, at 0 K", "program": "dft", "known_error": "In our tests of r²SCAN on nine mostly stiff crystals without moments, the gap's dE/d ln V was on average 1.0 eV from the measured one and its dE/dP 7 meV per GPa, though a soft crystal's error per GPa can be many times that, and those tests say nothing of a magnet's slopes."}, "notes": ["The remaining notes are on the crystal's structure and ground state.", "r²SCAN can choose the wrong magnetic order, or give one to a crystal that really has none."], "caution": "Some of these results are doubtful; see the notes after them.", "structure": {"cell": {"a": 6.718, "b": 7.646, "c": 4.822, "beta": 100.92}, "sites": [["Ba", "2a", 0, 0, 0], ["Nb", "2d", 0, 0.5, 0.5], ["F", "4i", 0.2131, 0, 0.5624], ["F", "8j", 0.1041, 0.317, 0.7775]], "relaxed_in": "r²SCAN", "starting_structure": "a calculated one from the Open Quantum Materials Database"}, "values": {"gap_slope_with_pressure_meV_per_GPa": -6.1, "gap_slope_with_log_volume_eV": 0.34, "least_direct_gap_slope_with_log_volume_eV": 0.3, "log_moment_slope_with_log_volume": 0.02, "hydrostatic_bulk_modulus_GPa": 56.2}, "ground_state": {"method": "r²SCAN", "program": "dft", "energy_above_hull_meV_per_atom": 39, "band_gap_eV": 0.75, "magnetic_order": "ferromagnetic", "kind_of_order_is_decided_in_this_method": false}, "notes_on_the_results": {"notes": ["With 2% less and more volume (steps of 0.02 in ln V), and the shape and atoms relaxed, in the same magnetic order, the pressure changes by +1.20 and −1.05 GPa, which is a bulk modulus of 56.2 GPa. Each 1% of volume changes a by 0.35%, b by 0.31% and c by 0.34%, and the angles too.", "The r²SCAN gap changes by −7 meV when squeezed and by +7 meV when stretched, so dE/d ln V is 0.34 eV and dE/dP is −6.1 meV per GPa.", "The least direct gap changes by −6 meV when squeezed and by +6 meV when stretched, so its dE/d ln V is 0.30 eV and its dE/dP is −5.3 meV per GPa.", "The integral of the spin density's size, which is 0.13 μB per atom, changes by −0.05% when squeezed and by +0.04% when stretched, so d ln m/d ln V is 0.02. The net moment doesn't change.", "Its elastic constants didn't settle whether the structure is mechanically stable, and these results are for it with its symmetry kept.", "A slope of under 1 eV in the volume is within the method's error, so even its sign is unsure.", "The remaining notes are on the crystal's structure and ground state.", "The magnetic order is undecided, since the lowest states are too close to rank with confidence.", "The gap depends on the order: in r²SCAN and on the same k-points, another state, with opposed spins and no net moment, has a gap that is 0.09 eV wider.", "Without a U, the gap in r²SCAN of a compound with moments on an open d shell can be several times too narrow."]}, "run_times": {"this_property": ["r²SCAN relaxation in a fixed cell, 7 runs (8 atoms, 360 k-points, spin-polarised): from 13 s (1 step) to 26 s (4 steps) on 16 vCPUs (AMD EPYC), summing to 2.4 min.", "r²SCAN single point with band energies, 3 runs (8 atoms, 360 k-points, bands at 73 k-points, spin-polarised): 14 to 15 s each on 16 vCPUs (AMD EPYC), summing to 44 s.", "Together these used 51 vCPU-minutes."]}}